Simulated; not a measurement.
{"film": "Ir", "face": "Ir(111)", "precursor": "Ir(CH2CHCH2)(CO)3", "co_reactants": ["O2", "CH3OH"], "about": "A calculated cycle of thermal atomic layer deposition (ALD), in growth on one face of the film itself, so it says nothing of nucleation on another material. Its values are calculated, and use a measurement only where they say so. The precursor and the process may never have been tried, and volatility wasn't calculated. * marks an adsorbed species, (g) a gas and (s) a solid. Formulas show which atoms are joined, and no multiple bonds.", "caveat": "In rev-vdW-DF2's tests of this slab with Cl, CO and an adatom, a finer k-mesh than the energies' moved an energy of adsorption by up to 0.02 eV (1.0%), a wider cell (where the site was the same) by 0.05 eV (2.3%), and more held layers by 0.06 eV (2.9%), where the percentages are of those energies' mean size.", "series": ["Thermal ALD on Ir(111) with O2 and then CH3OH, in which the metal's precursor changes", "Thermal ALD on Ir(111) from Ir(CH2CHCH2)(CO)3, in which the co-reactant changes", "Thermal ALD from Ir(CH2CHCH2)(CO)3 and O2 and then CH3OH, in which the film or its face changes"], "method": {"slab": "The slab was cut from the crystal at rev-vdW-DF2's lattice (a = 3.859 Å), and is 11.1 Å thick, with its lowest 67% of atoms held.", "dft": "Plane-wave PAW DFT in our DFT code. Each adsorbed fragment and each step was calculated alone on a slab about 11 to 14 Å wide. Learned potentials proposed poses and paths, and rev-vdW-DF2 gave the structures and the adsorbates' harmonic vibrations. r²SCAN+rVV10, optB88-vdW and RPBE are single points on those. optB88-vdW is close kin to rev-vdW-DF2, so their agreement shows little. RPBE has no dispersion, and can leave a molecule unbound on those structures, which acts as a false barrier to its landing, so its kinetics means little for bulky precursors.", "network": "The steps were listed by rule: the loss of each ligand, the scissions of small fragments, chosen transfers of H and of ligands, and the ways to volatile products. A step outside that list may be faster. A metal complex or silane that any of our cycles doses is taken only in the pose in which it lands, even where a step makes it on the face. Some have a form that is lower by 0.2 to about 2 eV, so such a step can be far too slow. A larger ligand breaks down only by the one or two routes that a rough search with the learned potential PET-MAD found easiest, and takes H in one order. That choice matters: for one Ru precursor, adding other cycles' carbon fragments cut the growth 7 to 600 times, and the precursor's own deposition thousands of times.", "rates": "Harmonic transition-state theory, on the adsorbates' own modes less a saddle's lowest, with those under 50 cm⁻¹ raised to that, and ideal gases with their full entropy. There's no tunnelling, and equivalent paths count once. Diffusion and a molecule's landing in its adsorbed state are assumed to have no barrier. An atom joins or leaves a solid, with no barrier, as a bare adatom. On a flat face a lone one usually lies well above the solid, so the last ligand may leave more easily at a real step or island. A metal atom can also do so with one of the face's O, as at a kink, and in a further run with one halogen. Either can give etching, which may or may not be real. Where DFT's layers of a compound film's own elements, or of Al or Zn, gather into islands, atoms also pass straight between those and the solids, which can speed etching as well as growth, though a step's values are a lone adatom's. Other atoms first have to leave theirs.", "simulation": "Our own mean-field rate equations, with 15 sites a nm² and nothing fitted to measurements, ran from the clean face for up to 100 cycles. Residues can go on building up for thousands, so even a growth that isn't marked as still changing may later fall, or stop. By-products never return, one with a metal, Si or B but no C or H leaves no faster than its vapour pressure in that functional allows (where it isn't also a reactant, and the calculated solids and 100 Pa of O2 can make it up; RPBE's is often many powers of ten above the others', and can give false etching), and the face keeps its structure. In a cycle, residues stay on top and block the face, and a solid that their chemical potentials favour is only noted. The precursor was also run by itself, on the steps that all its cycles on this face share, and once more with its metal's carbides, nitrides, oxides and phosphides free to grow and one atomic layer of the film within reach. Any carbon of its own can also become graphite, with no barrier, in a third such run, and in no other. In those three its own O, and its N except on a nitride, are crowded as its other fragments are. No other solid has a surface of its own, so the model can miss the growth of an oxide that ends a real window. The cycles ended sooner only where they repeated exactly, or were very slow to integrate. Any others are marked as still changing if their deposit varied by over 5% plus 0.005 atoms a nm² in the last 30, unless they swing. A swing's mean can depend on the time steps. Bare foreign adatoms that are under 1e-20 a site name no solid, unless the face also holds islands of them, or bare carbon chains.", "crowding": "A fragment's binding weakens as in DFT's layers of it, or of one with the same two or more atoms other than H, and steeply beyond the densest, which a small cell can make too sharp for a large ligand. Any other, and NH3, is raised by the layer's spreading pressure times its van der Waals footprint, and if it's volatile by at most its binding. Any attraction in DFT's layers is left out, unless single atoms gather into islands. A gas with a calculated vapour pressure counts as volatile above 1e-4 Pa, a sharp switch that can itself start or stop the growth. Only this cycle's own layers lend their curves, so another cycle on this face may crowd the same fragment differently. A molecule that may lie on top of the layer takes almost no room, so one that evaporates slowly can pile up past a layer. A metal complex's saddle is raised as its reactants are, and any other by the mean of its two sides. There are no hydrogen bonds between unlike species, so NH3 and H2O are hindered too much. In 5678 of our rev-vdW-DF2 calculations of a fragment or a saddle in a layer of another, made after this rule was chosen, the mean rise was 0.52 eV, and 0.80 eV by this rule, whose mean error was 0.50 eV (77% of the rises' mean size). 40% of those layers were of O, CO, Cl or F, and 75% on pure metals. A full layer can jam, since a step's products need their whole size in it, which can give a false lack of growth. Growth can be very sensitive to those sizes: making one residue 7% smaller cut one cycle's a hundredfold, and giving fragments that differ only in H their own sizes, in place of one, moved some onsets by over 200 K, in several functionals alike. The model also assumes that H crowds only H, that bare metal atoms crowd only each other, that a co-reactant's own O, N, halogen, Si, B, Al or Zn species crowd only each other (but for O beside a halide or oxide precursor), and that all the rest crowd each other. In DFT's layers those groups do crowd each other. The assumption stands in for a real layer's defects and for reactions on top of it, so the groups' amounts can add up to more than a real face holds. One further run has a single group. Where a layer was calculated in two cells, and its lone fragment binds more strongly in the wider one than in the narrower, that gain is left out, as is any smaller repulsion."}, "checks_against_measurements": ["This model missed our pass mark against published processes (70% of each outcome right, and temperatures within 50 K, better than guessing their median and 75% in order). So did an earlier version, whose cases guided its changes. It ran at its own doses, on flat faces, and is fitted to no case, but wasn't built blind to any. Growth counted, self-limited or not, at any temperature that the paper tried, unless one foreign solid stayed favoured. The figures are rev-vdW-DF2's. Its new cases are too few for a pass. Of 6 processes that grew the metal, it grew it in 3, but all of those are just old cases with one more dose. In 6 that grew an oxide or a nitride, it grew no metal, but nothing else either. For 7 precursors, its temperatures of decomposition were a mean 219 K from the published ones (42% of the absolute temperature; +162 K with its sign), or 120 K (23%; +40 K) if their carbon can become graphite, against 85 K for guessing their median. Many of the published ones are only upper bounds, and one is disputed. On the old cases, which are no test of the changes, it grew the metal in 19 of the 24 that did (RPBE in 4, and rev-vdW-DF2 in 2 if every adsorbate crowds every other), and wrongly in 3 of the 11 that didn't. It was off by 78 K (16%; +58 K) in 18 lowest reported temperatures of growth, against 47 K for guessing, and by 267 K (50%; +255 K) in 8 of decomposition, or 126 K (24%; +37 K) with graphite, against 86 K. Temperatures outside 50 to 650 °C count as those ends, and without graphite 9 of the 15 precursors didn't decompose below 650 °C. Most of the processes that grew the metal burn the ligands of Ru, Rh or Ir, and none confirms the model's growth from a chloride, or of a silicide or an aluminide.", "Against the tabulated enthalpies of 26 whole reactions of 12 precursors (halides, carbonyls and RuO₄), for each molecule of precursor, the mean absolute error was 1.57 eV (47% of the mean size) in rev-vdW-DF2, 1.59 (47%) in r²SCAN+rVV10, 1.94 (57%) in optB88-vdW and 1.76 (52%) in RPBE. Every one was too far uphill in every method, so the methods' spread doesn't show this error. VASP repeated three of them in all but RPBE, and was a further 0.05 to 0.36 eV uphill (2% to 13% of the error). In rev-vdW-DF2, 93 differences between them of over 0.3 eV (5.1 on average) were 15% off, and 95% had the right sign. So rev-vdW-DF2 missed our pass mark (0.5 eV and 15%). For 3 that burn two precursors' ligands, the mean absolute error was 5.53 eV (8.9% of the mean size) in rev-vdW-DF2, 4.46 (7.1%) in r²SCAN+rVV10, 5.67 (9.1%) in optB88-vdW and 4.88 (7.8%) in RPBE. So rev-vdW-DF2 missed our pass mark (the same).", "Against 15 barriers of small molecules on Ru, Rh, Ir and NiAl, derived from measurements (three are those of functionals that match molecular beams, one of them RPBE), the mean absolute error was 0.41 eV (46% of the mean size) in rev-vdW-DF2, 0.50 (55%) in r²SCAN+rVV10, 0.35 (39%) in optB88-vdW and 0.16 (18%) in RPBE. On average rev-vdW-DF2 put the 7 from the gas 0.56 eV (77%) too low, the 5 splittings on the surface 0.29 eV (31%) too low and the 3 recombinations 0.28 eV (22%) too high. In rev-vdW-DF2, 29 differences between them of over 0.2 eV (0.87 on average) were 58% off, and 86% had the right sign. So rev-vdW-DF2 missed our pass mark (0.2 eV and 25%, with differences under 50% off and 85% right in sign). RPBE met it. Trends between faces are barely tested. No measured case had a halogen, a precursor or a large ligand, or was on Mo or a silicide.", "Against 9 binding energies of H, O and small molecules on Ru, Rh and Ir, derived from measurements, the mean absolute error was 0.33 eV (29% of the mean size) in rev-vdW-DF2, 0.49 (43%) in r²SCAN+rVV10, 0.33 (29%) in optB88-vdW and 0.29 (25%) in RPBE. In rev-vdW-DF2, all of them were too strong. RPBE's error is mostly that of NH₃ and two alkanes, which it binds too weakly or not at all. So rev-vdW-DF2 missed our pass mark (0.2 eV and 25%, with differences under 50% off and 85% right in sign). Trends between faces are barely tested. No measured case had a halogen, a precursor or a large ligand, or was on Mo or a compound."], "this_network": {"fragments": 66, "steps": {"with a saddle": 132, "with an estimated top": 2, "left out for want of a value": 1}, "layers": 11, "left_out": ["CH3CH* + O* → CH3C* + OH*"]}, "how_steps_are_given": "All are for the bare face, and count from reactants that lie apart, so crowding changes them. A rate is the constant times each reactant's coverage, and a landing's is for one site at its dose's pressure. The lists of fastest steps rank only scissions, chosen transfers and desorption, and not additions or most other reverse steps, which may be faster.", "cycle": {"simulation": "rev-vdW-DF2's at 250 °C", "outcome": "self-limited growth", "its last cycle's balance for each Ir atom, to two figures, without traces but with side reactions, which an endless supply of gas can make huge": "Ir(CH2CHCH2)(CO)3(g) + 8.3 CH3OH(g) + 2.8 O2(g) → Ir(s) + 0.29 CH2CCH2(g) + 2.8 CO2(g) + 0.68 HCHO(g) + 0.21 C2H2(g) + 9.6 CO(g) + 16 H2(g) + 1.2 H2O(g)", "doubt": "On a real face they may stay, or react in another way.", "route": "One closed route along that cycle's net flows, for one unit of Ir. Others run beside it, so its net reaction needn't be the balance. On balance this route takes up no CH3OH.", "net": {"reaction": "Ir(CH2CHCH2)(CO)3(g) + 3 O2(g) → Ir(s) + 3 CO2(g) + 3 CO(g) + 5/2 H2(g)", "electronic energy, and free energy at 200, 300 and 400 °C with each gas at 1 bar, in eV": {"rev-vdW-DF2": [-10.05, -13.18, -13.73, -14.28], "r²SCAN+rVV10": [-9.61, -12.75, -13.29, -13.84], "optB88-vdW": [-10.18, -13.32, -13.86, -14.41], "RPBE": [-9.88, -13.01, -13.56, -14.11]}, "by_other_methods": {"about": "Enthalpy at 298 K, partly from measurement. The gases and the solid's free atoms are in each method, in Gaussians, with rev-vdW-DF2's vibrations. It has no spin–orbit coupling, whose lowering of a heavy atom would put deposition further downhill. No rate or simulation uses it. Against the tabulated enthalpies of 12 reductions of gaseous halides and oxides by H₂, the mean absolute error was 0.46 eV (20% of the mean size) in ωB97M-V, 0.55 (23%) in ωB97M(2) and 0.35 (15%) in CCSD(T). So ωB97M-V missed our pass mark (0.5 eV and 15%). On the 26 reactions by which the slabs' methods were checked, the mean absolute error was 0.72 eV (21% of the mean size) in ωB97M-V, 0.85 (25%) in ωB97M(2) and 0.32 (9.4%) in CCSD(T). On the 3 that burn ligands, the mean absolute error was 1.68 eV (2.7% of the mean size) in ωB97M-V, 1.68 (2.7%) in ωB97M(2) and 0.32 (2.1%) in CCSD(T) (on the 1 that gave a value). No scored case had Rh or Ir.", "enthalpy_at_25_°C_eV": {"CCSD(T)": -11.56, "ωB97M-V": -11.54, "ωB97M(2)": -10.8}}}, "doses": [{"dose": "Ir(CH2CHCH2)(CO)3", "sum": "Ir(CH2CHCH2)(CO)3(g) → Ir(s) + CHCHC* + 3 CO(g) + 3/2 H2(g)", "steps": [{"step": "Ir(CH2CHCH2)(CO)3(g) → Ir(CH2CHCH2)(CO)3*", "rev-vdW-DF2": [-3.91, 0.0, 3.7, 3.6, 3.6], "r²SCAN+rVV10": [-4.57, 0.0, 3.7, 3.6, 3.6], "optB88-vdW": [-3.78, 0.0, 3.7, 3.6, 3.6], "RPBE": [-1.8, 0.0, 3.7, 3.6, 3.6]}, {"step": "Ir(CH2CHCH2)(CO)3* → Ir(CH2CHCH)(CO)3* + H*", "rev-vdW-DF2": [0.03, 0.66, 7.8, 8.8, 9.5], "r²SCAN+rVV10": [-0.03, 0.59, 8.5, 9.4, 10.0], "optB88-vdW": [0.04, 0.77, 6.6, 7.8, 8.6], "RPBE": [0.11, 0.83, 6.0, 7.2, 8.2], "bonds_at_the_saddle": "C–H 1.47 Å", "log10_prefactor": 14.5}, {"step": "Ir(CH2CHCH)(CO)3* → Ir(CO)3* + CH2CHCH*", "rev-vdW-DF2": [-0.57, 0.0, 13.0, 13.1, 13.1], "r²SCAN+rVV10": [-0.59, 0.0, 13.0, 13.1, 13.1], "optB88-vdW": [-0.56, 0.04, 12.9, 12.9, 12.9], "RPBE": [-0.81, 0.0, 13.0, 13.1, 13.1], "bonds_at_the_saddle": "Ir–C 2.36 Å", "log10_prefactor": 13.1}, {"step": "Ir(CO)3* → Ir(CO)2* + CO*", "rev-vdW-DF2": [-0.28, 0.08, 12.1, 12.2, 12.3], "r²SCAN+rVV10": [-0.33, 0.08, 12.0, 12.2, 12.3], "optB88-vdW": [-0.31, 0.05, 12.4, 12.5, 12.6], "RPBE": [-0.39, 0.05, 12.4, 12.5, 12.6], "bonds_at_the_saddle": "Ir–C 2.45 Å", "log10_prefactor": 12.9}, {"step": "Ir(CO)2* → Ir(CO)* + CO*", "rev-vdW-DF2": [-0.04, 0.29, 9.3, 9.8, 10.2], "r²SCAN+rVV10": [-0.11, 0.22, 10.0, 10.4, 10.7], "optB88-vdW": [-0.03, 0.3, 9.2, 9.7, 10.1], "RPBE": [0.04, 0.43, 7.8, 8.6, 9.2], "bonds_at_the_saddle": "Ir–C 2.98 Å", "log10_prefactor": 12.4}, {"step": "CH2CHCH* → CH2CHC* + H*", "rev-vdW-DF2": [-0.2, 0.31, 10.7, 11.1, 11.4], "r²SCAN+rVV10": [-0.25, 0.27, 11.2, 11.5, 11.8], "optB88-vdW": [-0.16, 0.38, 10.0, 10.6, 11.0], "RPBE": [-0.17, 0.35, 10.4, 10.9, 11.2], "bonds_at_the_saddle": "C–H 1.50 Å", "log10_prefactor": 13.9}, {"step": "CH2CHC* → CHCHC* + H*", "rev-vdW-DF2": [0.11, 0.71, 6.8, 7.9, 8.7], "r²SCAN+rVV10": [0.0, 0.63, 7.6, 8.6, 9.3], "optB88-vdW": [0.18, 0.81, 5.6, 7.0, 7.9], "RPBE": [0.2, 0.8, 5.8, 7.1, 8.0], "bonds_at_the_saddle": "C–H 1.46 Å", "log10_prefactor": 14.1}, {"step": "Ir(CO)* → Ir* + CO*", "rev-vdW-DF2": [0.11, 0.48, 7.4, 8.2, 8.8], "r²SCAN+rVV10": [0.08, 0.45, 7.6, 8.4, 9.0], "optB88-vdW": [0.12, 0.52, 6.9, 7.9, 8.5], "RPBE": [0.26, 0.73, 4.7, 6.0, 7.0], "bonds_at_the_saddle": "Ir–C 2.27 Å", "log10_prefactor": 12.4}, {"step": "CO* → CO(g)", "times": "3", "rev-vdW-DF2": [2.18, 2.18, -6.5, -2.7, 0.0], "r²SCAN+rVV10": [2.43, 2.43, -9.2, -4.8, -1.8], "optB88-vdW": [2.13, 2.13, -6.0, -2.3, 0.4], "RPBE": [1.8, 1.8, -2.5, 0.7, 2.9], "log10_prefactor": 16.5}, {"step": "2 H* → H2*", "times": "3/2", "rev-vdW-DF2": [0.96, 1.01, 4.0, 6.0, 7.3], "r²SCAN+rVV10": [1.18, 1.19, 2.2, 4.4, 6.0], "optB88-vdW": [0.88, 0.95, 4.7, 6.5, 7.8], "RPBE": [0.77, 0.93, 4.9, 6.7, 7.9], "bonds_at_the_saddle": "H–H 0.76 Å", "log10_prefactor": 14.9}, {"step": "H2* → H2(g)", "times": "3/2", "rev-vdW-DF2": [0.05, 0.05, 11.1, 11.0, 11.0], "r²SCAN+rVV10": [0.06, 0.06, 11.0, 10.9, 10.9], "optB88-vdW": [0.06, 0.06, 11.0, 10.9, 10.9], "RPBE": [-0.02, 0.0, 11.8, 11.6, 11.5], "log10_prefactor": 11.4}, {"step": "Ir* → Ir(s)", "reaction_energy_eV": {"rev-vdW-DF2": -1.83, "r²SCAN+rVV10": -1.93, "optB88-vdW": -1.73, "RPBE": -1.72}}]}, {"dose": "O2", "sum": "CHCHC* + 3 O2(g) → 3 CO2(g) + H2(g)", "steps": [{"step": "O2(g) → O2*", "times": "3", "rev-vdW-DF2": [-1.59, 0.0, 5.2, 5.1, 5.1], "r²SCAN+rVV10": [-1.55, 0.0, 5.2, 5.1, 5.1], "optB88-vdW": [-1.61, 0.0, 5.2, 5.1, 5.1], "RPBE": [-0.87, 0.0, 5.2, 5.1, 5.1]}, {"step": "O2* → 2 O*", "times": "3", "rev-vdW-DF2": [-2.37, 0.13, 11.9, 12.1, 12.3], "r²SCAN+rVV10": [-2.57, 0.22, 10.9, 11.3, 11.6], "optB88-vdW": [-2.37, 0.1, 12.2, 12.4, 12.5], "RPBE": [-2.16, 0.13, 11.8, 12.1, 12.2], "bonds_at_the_saddle": "O–O 1.68 Å", "log10_prefactor": 13.2}, {"step": "CHCHC* + O* → CCHCHO*", "rev-vdW-DF2": [-0.27, 1.24, 0.0, 2.3, 3.9], "r²SCAN+rVV10": [-0.21, 1.4, -1.7, 0.9, 2.7], "optB88-vdW": [-0.34, 1.2, 0.5, 2.7, 4.2], "RPBE": [-0.44, 1.25, 0.0, 2.3, 3.9], "bonds_at_the_saddle": "C–O 2.19 Å", "log10_prefactor": 13.2}, {"step": "CCHCHO* → CCHCO* + H*", "rev-vdW-DF2": [-0.08, 0.65, 7.9, 8.9, 9.6], "r²SCAN+rVV10": [-0.07, 0.68, 7.5, 8.5, 9.3], "optB88-vdW": [-0.04, 0.71, 7.1, 8.3, 9.1], "RPBE": [-0.16, 0.56, 8.8, 9.6, 10.2], "bonds_at_the_saddle": "C–H 1.46 Å", "log10_prefactor": 14.5}, {"step": "CCHCO* → CHC* + CO*", "rev-vdW-DF2": [-0.43, 0.69, 6.9, 8.1, 8.9], "r²SCAN+rVV10": [-0.61, 0.68, 7.0, 8.2, 9.0], "optB88-vdW": [-0.43, 0.67, 7.1, 8.3, 9.1], "RPBE": [-0.52, 0.69, 6.9, 8.2, 9.0], "bonds_at_the_saddle": "C–C 2.06 Å", "log10_prefactor": 14.2}, {"step": "CHC* + O* → CHCO*", "rev-vdW-DF2": [-0.66, 1.32, -1.1, 1.3, 3.0], "r²SCAN+rVV10": [-0.48, 1.48, -2.9, -0.1, 1.8], "optB88-vdW": [-0.74, 1.29, -0.9, 1.5, 3.2], "RPBE": [-0.95, 1.3, -1.0, 1.5, 3.1], "bonds_at_the_saddle": "C–O 2.00 Å", "log10_prefactor": 12.9}, {"step": "CHCO* → CO* + CH*", "rev-vdW-DF2": [-1.31, 0.41, 9.4, 10.1, 10.6], "r²SCAN+rVV10": [-1.49, 0.37, 9.9, 10.5, 10.9], "optB88-vdW": [-1.3, 0.44, 9.2, 9.9, 10.4], "RPBE": [-1.37, 0.39, 9.6, 10.3, 10.8], "bonds_at_the_saddle": "C–C 1.66 Å", "log10_prefactor": 13.7}, {"step": "CH* + O* → HCO*", "rev-vdW-DF2": [0.29, 1.7, -4.9, -1.7, 0.5], "r²SCAN+rVV10": [0.35, 1.84, -6.3, -2.9, -0.5], "optB88-vdW": [0.21, 1.69, -4.7, -1.6, 0.6], "RPBE": [0.12, 1.67, -4.5, -1.4, 0.8], "bonds_at_the_saddle": "C–O 1.88 Å", "log10_prefactor": 13.2}, {"step": "HCO* → CO* + H*", "rev-vdW-DF2": [-1.07, 0.51, 8.8, 9.6, 10.2], "r²SCAN+rVV10": [-1.16, 0.61, 7.7, 8.8, 9.5], "optB88-vdW": [-1.07, 0.5, 8.9, 9.7, 10.3], "RPBE": [-1.24, 0.36, 10.4, 10.9, 11.3], "bonds_at_the_saddle": "C–H 1.18 Å", "log10_prefactor": 14.1}, {"step": "CO* + O* → CO2*", "times": "3", "rev-vdW-DF2": [0.8, 1.28, -0.9, 1.5, 3.2], "r²SCAN+rVV10": [0.99, 1.42, -2.3, 0.4, 2.2], "optB88-vdW": [0.75, 1.3, -1.0, 1.4, 3.0], "RPBE": [0.36, 1.35, -1.5, 1.0, 2.7], "bonds_at_the_saddle": "O–C 1.76 Å", "log10_prefactor": 12.8}, {"step": "CO2* → CO2(g)", "times": "3", "rev-vdW-DF2": [0.17, 0.17, 12.3, 12.5, 12.6], "r²SCAN+rVV10": [0.26, 0.26, 11.4, 11.7, 11.9], "optB88-vdW": [0.22, 0.22, 11.8, 12.0, 12.2], "RPBE": [-0.1, 0.0, 13.0, 13.1, 13.1], "log10_prefactor": 14.0}, {"step": "2 H* → H2*", "values": "as above"}, {"step": "H2* → H2(g)", "values": "as above"}]}]}, "competing_reactions": {"fastest_steps_of_each_reactant_and_ligand": {"Ir(CH2CHCH2)(CO)3*": [{"step": "Ir(CH2CHCH2)(CO)3* → Ir(CH2CHCH2)(CO)2* + CO*", "rev-vdW-DF2": [-0.74, 0.07, 12.3, 12.5, 12.6], "r²SCAN+rVV10": [-0.82, 0.09, 12.2, 12.3, 12.4], "optB88-vdW": [-0.81, 0.05, 12.5, 12.6, 12.7], "RPBE": [-1.06, 0.0, 13.0, 13.1, 13.1], "bonds_at_the_saddle": "Ir–O 2.81 Å", "log10_prefactor": 13.1}, {"step": "Ir(CH2CHCH2)(CO)3* → Ir(CH2CCH2)(CO)3* + H*", "rev-vdW-DF2": [-0.28, 0.44, 10.2, 10.7, 11.2], "r²SCAN+rVV10": [-0.32, 0.4, 10.6, 11.1, 11.5], "optB88-vdW": [-0.25, 0.51, 9.4, 10.1, 10.6], "RPBE": [-0.18, 0.52, 9.3, 10.0, 10.6], "bonds_at_the_saddle": "C–H 1.44 Å", "log10_prefactor": 14.6}, {"step": "Ir(CH2CHCH2)(CO)3* → Ir(CH2CHCH)(CO)3* + H*", "values": "as above"}, {"step": "Ir(CH2CHCH2)(CO)3* → Ir(CH2CHCH2)(CO)3(g)", "rev-vdW-DF2": [3.91, 3.91, -20.9, -13.8, -8.8], "r²SCAN+rVV10": [4.57, 4.57, -27.9, -19.6, -13.7], "optB88-vdW": [3.78, 3.78, -19.6, -12.7, -7.8], "RPBE": [1.8, 1.8, 1.6, 4.8, 7.0], "log10_prefactor": 20.6}], "O2*": [{"step": "O2* → 2 O*", "values": "as above"}, {"step": "O2* → O2(g)", "rev-vdW-DF2": [1.59, 1.59, 0.3, 3.2, 5.1], "r²SCAN+rVV10": [1.55, 1.55, 0.8, 3.6, 5.5], "optB88-vdW": [1.61, 1.61, 0.2, 3.0, 5.0], "RPBE": [0.87, 0.87, 8.0, 9.5, 10.5], "log10_prefactor": 17.2}], "CH3OH*": [{"step": "CH3OH* → CH3OH(g)", "rev-vdW-DF2": [0.71, 0.71, 9.6, 10.7, 11.4], "r²SCAN+rVV10": [0.9, 0.9, 7.5, 9.0, 10.0], "optB88-vdW": [0.73, 0.73, 9.4, 10.5, 11.3], "RPBE": [0.04, 0.04, 13.0, 13.1, 13.1], "log10_prefactor": 16.9}, {"step": "CH3OH* → CH2OH* + H*", "rev-vdW-DF2": [-0.22, 0.72, 6.8, 7.9, 8.7], "r²SCAN+rVV10": [-0.32, 0.75, 6.5, 7.7, 8.5], "optB88-vdW": [-0.16, 0.81, 5.9, 7.1, 8.1], "RPBE": [-0.01, 0.75, 6.5, 7.7, 8.5], "bonds_at_the_saddle": "C–H 1.53 Å", "log10_prefactor": 14.3}, {"step": "CH3OH* → CH3O* + H*", "rev-vdW-DF2": [0.16, 0.7, 6.9, 7.8, 8.5], "r²SCAN+rVV10": [0.09, 0.77, 6.2, 7.2, 8.0], "optB88-vdW": [0.17, 0.73, 6.6, 7.6, 8.3], "RPBE": [0.36, 0.81, 5.7, 6.9, 7.7], "bonds_at_the_saddle": "O–H 1.46 Å", "log10_prefactor": 14.0}], "CH2CHCH2*": [{"step": "CH2CHCH2* → CH2CCH2* + H*", "rev-vdW-DF2": [-0.05, 0.4, 9.6, 10.1, 10.5], "r²SCAN+rVV10": [-0.11, 0.35, 10.1, 10.6, 10.9], "optB88-vdW": [0.02, 0.51, 8.5, 9.2, 9.7], "RPBE": [0.02, 0.49, 8.7, 9.4, 9.8], "bonds_at_the_saddle": "C–H 1.49 Å", "log10_prefactor": 13.6}, {"step": "CH2CHCH2* → CH2CHCH* + H*", "rev-vdW-DF2": [-0.1, 0.47, 8.6, 9.2, 9.7], "r²SCAN+rVV10": [-0.18, 0.43, 9.0, 9.6, 10.0], "optB88-vdW": [-0.02, 0.59, 7.3, 8.2, 8.8], "RPBE": [-0.01, 0.57, 7.5, 8.3, 8.9], "bonds_at_the_saddle": "C–H 1.47 Å", "log10_prefactor": 13.3}, {"step": "CH2CHCH2* + O* → CH2CHCH* + OH*", "rev-vdW-DF2": [0.15, 1.38, -0.7, 1.7, 3.3], "r²SCAN+rVV10": [0.11, 1.49, -1.8, 0.7, 2.5], "optB88-vdW": [0.23, 1.42, -1.1, 1.3, 3.0], "RPBE": [0.19, 1.42, -1.0, 1.3, 3.0], "bonds_at_the_saddle": "C–H 1.43 Å, H–O 1.19 Å", "log10_prefactor": 13.8}], "CO*": [{"step": "CO* → CO(g)", "values": "as above"}, {"step": "CO* → C* + O*", "rev-vdW-DF2": [1.25, 3.12, -20.5, -14.8, -10.8], "r²SCAN+rVV10": [1.18, 3.24, -21.8, -15.9, -11.8], "optB88-vdW": [1.36, 3.23, -21.7, -15.8, -11.7], "RPBE": [1.66, 3.49, -24.5, -18.1, -13.6], "bonds_at_the_saddle": "C–O 1.82 Å", "log10_prefactor": 12.6}]}, "the_precursor_alone": {"about": "One dose and purge of the precursor on the clean face at 400 °C, in rev-vdW-DF2's simulation.", "gases_given_off_less_taken_up_per_nm2": {"CO(g)": 3800, "C2H2(g)": 1600, "Ir(CH2CHCH2)(CO)3(g)": -1300, "H2(g)": 1200, "CH2CCH2(g)": 240, "C2H4(g)": 0.15}, "left_on_each_nm2": {"CHCHC*": 2.7, "C*": 0.86, "CH*": 0.47, "C2*": 0.42, "CHC*": 0.088}, "one_of_its_routes": "Ir(CH2CHCH2)(CO)3(g) → Ir(s) + 3/2 C2H2(g) + 3 CO(g) + H2(g)", "steps": [{"step": "Ir(CH2CHCH2)(CO)3(g) → Ir(CH2CHCH2)(CO)3*", "values": "as above"}, {"step": "Ir(CH2CHCH2)(CO)3* → Ir(CH2CHCH2)(CO)2* + CO*, with no saddle by assumption", "note": "Many starts of Ir(CH2CHCH2)(CO)3* fell apart as they relaxed on the learned potential PET-MAD, so the simulation lets it split and rejoin with no saddle, beside any path that has one. DFT didn't test that.", "reaction_energy_eV": {"rev-vdW-DF2": -0.74, "r²SCAN+rVV10": -0.82, "optB88-vdW": -0.81, "RPBE": -1.06}}, {"step": "Ir(CH2CHCH2)(CO)2* → Ir(CH2CHCH2)(CO)* + CO*", "rev-vdW-DF2": [-0.3, 0.28, 10.2, 10.7, 11.1], "r²SCAN+rVV10": [-0.33, 0.27, 10.3, 10.8, 11.1], "optB88-vdW": [-0.31, 0.24, 10.5, 11.0, 11.3], "RPBE": [-0.46, 0.19, 11.1, 11.5, 11.7], "bonds_at_the_saddle": "Ir–C 3.12 Å", "log10_prefactor": 13.2}, {"step": "Ir(CH2CHCH2)(CO)* → Ir(CH2CHCH2)* + CO*", "rev-vdW-DF2": [-0.16, 0.22, 10.5, 10.9, 11.2], "r²SCAN+rVV10": [-0.19, 0.19, 10.8, 11.2, 11.4], "optB88-vdW": [-0.18, 0.19, 10.7, 11.1, 11.3], "RPBE": [-0.32, 0.18, 10.9, 11.2, 11.4], "bonds_at_the_saddle": "Ir–C 2.68 Å", "log10_prefactor": 12.8}, {"step": "Ir(CH2CHCH2)* → Ir(CH2CHCH)* + H*", "rev-vdW-DF2": [0.27, 0.88, 4.0, 5.5, 6.5], "r²SCAN+rVV10": [0.2, 0.84, 4.5, 5.8, 6.8], "optB88-vdW": [0.33, 0.98, 3.0, 4.6, 5.7], "RPBE": [0.59, 1.18, 0.8, 2.8, 4.2], "bonds_at_the_saddle": "C–H 1.45 Å", "log10_prefactor": 13.2}, {"step": "Ir(CH2CHCH)* → Ir* + CH2CHCH*", "rev-vdW-DF2": [0.17, 0.84, 3.4, 4.9, 6.0], "r²SCAN+rVV10": [0.16, 0.88, 3.0, 4.6, 5.7], "optB88-vdW": [0.22, 0.88, 3.0, 4.6, 5.7], "RPBE": [0.46, 1.17, 0.0, 2.1, 3.6], "bonds_at_the_saddle": "Ir–C 2.78 Å", "log10_prefactor": 12.3}, {"step": "CH2CHCH* → CH2CHC* + H*", "values": "as above"}, {"step": "CH2CHC* → CHCHC* + H*", "values": "as above"}, {"step": "CHCHC* → CHC* + CH*", "rev-vdW-DF2": [0.0, 1.27, 0.6, 2.9, 4.5], "r²SCAN+rVV10": [-0.08, 1.32, 0.2, 2.5, 4.1], "optB88-vdW": [0.05, 1.3, 0.4, 2.7, 4.3], "RPBE": [0.01, 1.29, 0.5, 2.8, 4.4], "bonds_at_the_saddle": "C–C 2.00 Å", "log10_prefactor": 14.1}, {"step": "CHC* + H* → C2H2*", "rev-vdW-DF2": [-0.56, 0.78, 5.0, 6.4, 7.4], "r²SCAN+rVV10": [-0.46, 0.82, 4.5, 6.0, 7.1], "optB88-vdW": [-0.61, 0.83, 4.4, 5.9, 7.0], "RPBE": [-0.61, 0.81, 4.7, 6.1, 7.1], "bonds_at_the_saddle": "C–H 1.48 Å", "log10_prefactor": 13.2}, {"step": "CO* → CO(g)", "times": "3", "values": "as above"}, {"step": "2 CH* → C2H2*", "times": "1/2", "rev-vdW-DF2": [0.63, 1.26, -0.6, 1.8, 3.5], "r²SCAN+rVV10": [0.71, 1.31, -1.2, 1.3, 3.0], "optB88-vdW": [0.56, 1.23, -0.3, 2.0, 3.6], "RPBE": [0.58, 1.23, -0.3, 2.0, 3.6], "bonds_at_the_saddle": "C–C 2.33 Å", "log10_prefactor": 12.9}, {"step": "C2H2* → C2H2(g)", "times": "3/2", "rev-vdW-DF2": [3.06, 3.06, -14.7, -9.2, -5.3], "r²SCAN+rVV10": [3.38, 3.38, -18.1, -12.0, -7.7], "optB88-vdW": [2.89, 2.89, -13.0, -7.7, -4.0], "RPBE": [2.31, 2.31, -6.8, -2.6, 0.3], "log10_prefactor": 17.7}, {"step": "2 H* → H2*", "values": "as above"}, {"step": "H2* → H2(g)", "values": "as above"}, {"step": "Ir* → Ir(s)", "values": "as above"}]}, "by_thermodynamics": {"Ir(CH2CHCH2)(CO)3": {"reaction": "Ir(CH2CHCH2)(CO)3(g) → Ir(s) + 13/4 C(s) + 3/2 CO2(g) + 5/4 CH4(g)", "electronic energy, and free energy at 200, 300 and 400 °C with each gas at 1 bar, in eV": {"rev-vdW-DF2": [-3.53, -4.22, -4.36, -4.49], "r²SCAN+rVV10": [-3.64, -4.33, -4.47, -4.6], "optB88-vdW": [-3.45, -4.14, -4.28, -4.41], "RPBE": [-2.73, -3.43, -3.56, -3.69]}}, "O2": {"reaction": "Ir(s) + O2(g) → IrO2(s)", "electronic energy, and free energy at 200, 300 and 400 °C with each gas at 1 bar, in eV": {"rev-vdW-DF2": [-2.81, -1.81, -1.61, -1.41], "r²SCAN+rVV10": [-2.98, -1.98, -1.78, -1.58], "optB88-vdW": [-3.06, -2.06, -1.87, -1.67], "RPBE": [-1.8, -0.8, -0.61, -0.41]}}, "CH3OH": {"reaction": "CH3OH(g) → 1/4 CO2(g) + 3/4 CH4(g) + 1/2 H2O(g)", "electronic energy, and free energy at 200, 300 and 400 °C with each gas at 1 bar, in eV": {"rev-vdW-DF2": [-0.68, -0.99, -1.04, -1.09], "r²SCAN+rVV10": [-0.7, -1.01, -1.06, -1.11], "optB88-vdW": [-0.68, -0.99, -1.04, -1.1], "RPBE": [-0.78, -1.09, -1.15, -1.2]}}}, "decomposition_in_the_gas": {"method": "Single points in Gaussian bases in our DFT code, on PBE0-D3(BJ) structures, for the single steps that a search with the learned potential OrbMol-v2 found likeliest. Saddles have transition-state theory's rates, and bonds that break without one a ceiling, from rejoining at every collision. Surfaces, chains and routes of several steps aren't counted, and can be far faster. Against 5 measured rates of silanes' and aluminium alkyls' eliminations at high pressure, the rates were off by a mean factor of 18.1 in ωB97M-V, 19.8 in PBE0-D3(BJ) and 86.0 in r²SCAN-D4. So ωB97M-V missed our pass mark (tenfold, with differences under 50% off and 85% right in sign). No transition metal's rate was checked, nor the slowing at low pressure. These rates aren't in the simulation.", "Ir(CH2CHCH2)(CO)3": {"fastest_at_400_°C": "Ir(CH2CHCH2)(CO)3 → Ir(CH2CHCH2)(CO)2 + CO", "log10 of a ceiling on the calculated channels' forward rate per second at 200, 300 and 400 °C": {"ωB97M-V": [6.3, 6.6, 6.7], "PBE0-D3(BJ)": [5.6, 6.2, 6.6], "r²SCAN-D4": [5.3, 6.1, 6.5], "ωB97M(2)": [5.9, 6.4, 6.7], "CCSD(T)": [6.3, 6.7, 6.7]}}, "O2": {"fastest_at_400_°C": "O2 → 2 O", "log10 of a ceiling on the calculated channels' forward rate per second at 200, 300 and 400 °C": {"ωB97M-V": [-48.3, -38.7, -32.0], "PBE0-D3(BJ)": [-49.1, -39.4, -32.5], "r²SCAN-D4": [-51.4, -41.2, -34.1], "ωB97M(2)": [-47.9, -38.4, -31.7], "CCSD(T)": [-45.8, -36.6, -30.2]}}, "CH3OH": {"fastest_at_400_°C": "CH3OH → CH3 + OH", "log10 of a ceiling on the calculated channels' forward rate per second at 200, 300 and 400 °C": {"ωB97M-V": [-27.2, -20.1, -15.0], "PBE0-D3(BJ)": [-26.3, -19.3, -14.4], "r²SCAN-D4": [-24.5, -17.9, -13.2], "ωB97M(2)": [-27.5, -20.3, -15.2], "CCSD(T)": [-26.8, -19.7, -14.8]}}}}, "simulated_growth": {"about": "Simulated every 25 °C. Growth is the metal's atoms a nm² in the last cycle, and counts from 0.15. That deposit may then still be changing, by tenfold or more. What one reactant deposits otherwise is named at about that share, and etching is a net loss of the metal. Such rates assume an endless supply of gas. Self-limited growth needn't be saturated, since the cycle may clear the residues that stop a reactant by itself. A window is where growth is self-limited, the metal's share of the deposit is within 9 at.% of the film's, the precursor doesn't go on depositing with its residues, and no foreign solid is named. One is named only if it's favoured at the end of every dose (in unlimited growth, of the precursor's), among the elements and the incomplete set of compounds, nearly all binary, that were calculated. The face also has to hold over one atom a nm² of each of its foreign elements, even if only in whole ligands, so a solid may be favoured within a window too. Of several, the one that gains most for each of its atoms is named, though another may be more stable. All four functionals put every checked deposition from a halide, a carbonyl or RuO4 too far uphill, by about half of its enthalpy's mean size, so a lack of growth, or etching, may be false even where they agree.", "doubt": "The precursor's carbon has no sink in the model's main runs, so any that stays shuts the face, and limits the growth by assumption. A lack of deposition by the precursor alone, or a window's upper end, is therefore no sign that it's stable. In the other limit, if its carbon can also become graphite with no barrier, which may be too easy, the precursor alone first goes on depositing at 75 °C in rev-vdW-DF2. IrO2 or IrO3 leaves as fast as its vapour pressure in the model allows at 325 to 650 °C in rev-vdW-DF2; 500 to 650 °C in r²SCAN+rVV10; 325 to 650 °C in optB88-vdW. That rate is an upper bound, and the pressure can be several powers of ten off, so any etching, onset or end of growth there is unsure. Only thresholds tell the two apart, so it may still rise in step with the dose. Up to 400 °C the film is etched as IrO3 in only some functionals (50 to 400 °C in RPBE), so that may be their error. At 50 °C that gas's vapour pressure is about 1e-21 Pa in rev-vdW-DF2, 1e-30 Pa in r²SCAN+rVV10, 1e-22 Pa in optB88-vdW and 1e2 Pa in RPBE.", "rev-vdW-DF2": {"°C": [150, 350, 400], "Ir in a cycle": [150, 1300], "Ir from the precursor alone, with no sink for its carbon": [140, 1300], "Ir from the precursor alone, if its residues can form solids, and its carbon graphite, with no barrier": [1400], "still_changing_in_the_last_cycle": "50 °C", "C left in broken ligands by its first dose": [10]}, "r²SCAN+rVV10": {"outcomes": {"50 to 100 °C": "self-limited growth, with solid C favoured", "125 to 250 °C": "unlimited growth, with solid C favoured", "275 to 300 °C": "self-limited growth", "325 to 650 °C": "unlimited growth, with solid C favoured"}, "°C": [150, 350, 400], "Ir in a cycle": [5.3, 210], "Ir from the precursor alone, with no sink for its carbon": [5.4, 2.0, 22, 210], "Ir from the precursor alone, if its residues can form solids, and its carbon graphite, with no barrier": [5.5, 220], "still_changing_in_the_last_cycle": "100 °C"}, "optB88-vdW": {"°C": [150, 350, 400], "Ir in a cycle": [170, 1400], "Ir from the precursor alone, with no sink for its carbon": [170, 1400], "Ir from the precursor alone, if its residues can form solids, and its carbon graphite, with no barrier": [1400], "still_changing_in_the_last_cycle": "75 and 125 °C", "C left in broken ligands by its first dose": [9.3]}, "RPBE": {"outcomes": {"50 to 250 °C": "etching, with solid C favoured", "275 to 650 °C": "etching"}, "°C": [150, 350, 400], "Ir in a cycle": [-33, -270, -1300, -4500, -12000, -26000, -47000], "Ir from the precursor alone, with no sink for its carbon": [0, 0, 0.46, 5.9, 41, 340, 1900], "Ir from the precursor alone, if its residues can form solids, and its carbon graphite, with no barrier": [0, 0, 0.48, 6.0, 40, 360, 2300], "still_changing_in_the_last_cycle": "50 °C", "C left in broken ligands by its first dose": [0, 0.75, 5.5, 4.4, 4.0, 3.9]}, "rev-vdW-DF2, if every adsorbate crowds every other": {"50 °C": "self-limited growth", "75 to 100 °C": "no growth of Ir, with solid IrO2 favoured", "125 °C": "unlimited growth, with solid C favoured", "150 to 175 °C": "no growth of Ir, with solid C favoured", "200 to 225 °C": "no growth of Ir, with solid IrO2 favoured", "250 to 650 °C": "unlimited growth, with solid C favoured"}}, "one_simulated_cycle": {"about": "Only the largest amounts are given.", "doses": [{"dose": "Ir(CH2CHCH2)(CO)3", "gases_given_off_less_taken_up": {"H2(g)": 8.1, "CH2CCH2(g)": 2.0}, "left_after_its_purge": {"CHCHC*": 4.1, "CH*": 0.05}}, {"dose": "O2", "gases_given_off_less_taken_up": {"O2(g)": -20, "H2O(g)": 3.6, "H2(g)": 0.51}}, {"dose": "CH3OH", "gases_given_off_less_taken_up": {"CH3OH(g)": -59, "CO(g)": 42, "CO2(g)": 6.6, "H2O(g)": 4.8, "HCHO(g)": 4.8}, "left_after_its_purge": {"CO*": 5.0, "CH*": 0.41, "C*": 0.28}}]}, "simulated_window_up_to_400_°C": {"RPBE": "none", "rev-vdW-DF2, if every adsorbate crowds every other": "50 °C", "caveat": "Within rev-vdW-DF2's window, a long dose of the precursor by itself favours solid C. It might go on decomposing on that solid, which the model can't show, so a real window may end far lower.", "solids_within_a_cycle": "The model keeps such atoms on top, for another dose to remove, so a real film may be less pure, or that solid.", "self-limited growth, without the window's other conditions": {"RPBE": "none"}}}